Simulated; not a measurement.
{"formula": "BaPb2(CO3)2F2", "space_group": "R-3m", "property": "Bader charges", "method": {"name": "r²SCAN+rVV10, with Bader's analysis of the density", "program": "our DFT code", "known_error": "In our tests on over 100 crystals, our DFT code's and VASP's mean charges of an element differed by 0.01 e in the median, and by about 0.3 e at most, in perchlorates, where our DFT code's match a calculation with all the electrons."}, "notes": ["A Bader charge is not an oxidation state: in a salt it's usually smaller, and in an alloy it also counts how the atoms share the space.", "Our own script averages the atoms' charges, and gives any maximum of the density on a bond between two like atoms of a non-metal or metalloid to those atoms.", "The values leave out spin–orbit coupling.", "The remaining notes are on the crystal's structure and ground state.", "The gap in r²SCAN+rVV10 is typically 20 to 30% too narrow, by our tests.", "With spin–orbit coupling a gap in r²SCAN+rVV10 is usually too narrow, so it needn't be nearer the real one than the gap without."], "values": {"mean_charges_e": {"Ba": 1.74, "Pb": 1.48, "C": 2.35, "O": -1.3, "F": -0.79}, "mean_basin_volumes_Å3": {"Ba": 23.2, "Pb": 20.0, "C": 2.9, "O": 13.1, "F": 14.8}}, "structure": {"cell": {"a": 5.149, "c": 23.158}, "sites": [["Ba", "3a", 0, 0, 0], ["Pb", "6c", 0, 0, 0.2149], ["C", "6c", 0, 0, 0.4299], ["O", "18h", 0.1442, 0.8558, 0.5691], ["F", "6c", 0, 0, 0.3106]], "relaxed_in": "r²SCAN+rVV10", "starting_structure": "a measured one from the Crystallography Open Database"}, "ground_state": {"method": "r²SCAN+rVV10", "program": "our DFT code", "energy_above_hull_meV_per_atom": 0, "magnetic_order": "none"}, "run_times": {"this_property": ["Our DFT code, r²SCAN+rVV10 single point with Bader charges (13 atoms, 196 k-points): 18 s on 4 vCPUs (AMD EPYC)."]}}